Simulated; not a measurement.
{"formula": "SrAlF5", "space_group": "P2_1/c", "property": "point defect", "of": {"defect": "Y on Sr's site", "site": ["Sr", "4e", 0.2642, 0.7202, 0.5395]}, "method": {"name": "r²SCAN supercell at one k-point, searched from several starting structures in PBEsol, corrected for its size, and set against HSE06's band edges", "program": "VASP 6.6.1, with our DFT code for the band edges and the permittivity, and pydefect 0.10.1 for the correction"}, "notes": ["Charges from +1 to −1 were calculated, in a supercell of 112 atoms whose images lie 11.6 Å apart. There, at one mean-value k-point, away from Γ, VASP relaxed twelve defect structures with PBEsol, and then, with r²SCAN, the best at each charge that the defect held. A relaxation stops, often at its first step in the second functional, once it is predicted to gain under 4 meV more in the first or 8 meV in the second, and that gain is counted. One that runs out of steps may have up to 50 meV left. The size correction (after Kumagai and Oba) uses a static permittivity of 6.6 to 7.2 by axis. Of two sites it is on the one that is lowest at a charge of +1, by 0.01 eV in PBEsol. Its other charges were started only there, and on another site its levels may differ.", "The remaining notes are on the crystal's structure and ground state.", "The gap of a halide in r²SCAN is typically 25 to 35% too narrow, by our tests."], "values": {"host_band_gap_eV": 9.82, "stable_charges": [1, 0, -1], "transition_levels": [{"charges": "+1/0", "above_valence_band_eV": 8.78, "below_conduction_band_eV": 1.04}, {"charges": "0/-1", "above_valence_band_eV": 9.69, "below_conduction_band_eV": 0.13}], "formation_energy_with_fermi_level_at_valence_band_top_eV": {"+1": -6.05, "0": 2.73, "-1": 12.42}, "formation_energy_with_fermi_level_in_mid_gap_eV": -1.14, "growth_for_these_energies": {"favours_the_defect": "most", "chemical_potentials_from_elements_at_0_K_eV": {"Y": -2.46, "Sr": -2.59}, "in_equilibrium_with": ["elemental Al", "solid AlF₃ from the Materials Project", "solid YF₃ from the Materials Project"]}, "unpaired_electrons": {"+1": 0, "0": 1, "-1": 0}, "capture_of_a_carrier": {"charge_before": 0, "captures": "hole", "zero_phonon_line_eV": 8.78, "relaxation_energy_eV": 1.9, "mean_phonon_energy_meV": 45, "huang_rhys_factor": 42.2, "classical_barrier_to_nonradiative_capture_eV": 6.2, "emission_peak_if_radiative_eV": 6.88, "emission_width_at_300_K_eV": 0.82}}, "structure": {"cell": {"a": 8.93, "b": 7.446, "c": 13.425, "beta": 127.51}, "sites": [["Sr", "4e", 0.1752, 0.2183, 0.3595], ["Sr", "4e", 0.2642, 0.7202, 0.5395], ["Al", "4e", 0.2961, 0.206, 0.6641], ["Al", "4e", 0.3052, 0.6962, 0.3133], ["F", "4e", 0.0747, 0.2142, 0.6367], ["F", "4e", 0.1179, 0.7303, 0.1507], ["F", "4e", 0.1517, 0.5616, 0.3314], ["F", "4e", 0.2226, 0.611, 0.8489], ["F", "4e", 0.2295, 0.0511, 0.5428], ["F", "4e", 0.2392, 0.1111, 0.0604], ["F", "4e", 0.3704, 0.0122, 0.7757], ["F", "4e", 0.3978, 0.1628, 0.3023], ["F", "4e", 0.458, 0.6901, 0.7865], ["F", "4e", 0.4906, 0.6811, 0.4766]], "relaxed_in": "r²SCAN", "starting_structure": "a measured one from the Crystallography Open Database"}, "ground_state": {"method": "r²SCAN", "program": "our DFT code", "energy_above_hull_meV_per_atom": 0, "magnetic_order": "none"}, "notes_on_the_results": {"notes": ["Aligned by the mean electrostatic potential, HSE06's valence-band top lies 1.12 eV below r²SCAN's, and its conduction-band bottom 0.26 eV above r²SCAN's, whose gap is 8.44 eV with the supercell's settings. Unless it is said below, a deep level stays put while those edges move, so its depth changes by that edge's shift.", "At a charge of +1, it has 9 F at 2.29 to 2.66 Å, where Sr had 9 F at 2.49 to 2.67 Å. At a charge of 0, with one unpaired electron and 90% of the atoms' spin on one Y, it has 8 F at 2.32 to 2.80 Å, where Sr had 9 F at 2.49 to 2.67 Å (of which 1 F is now 2.98 Å away), and lies 0.3 Å off the site. At a charge of −1, it has 5 F at 2.24 to 2.72 Å, where Sr had 9 F at 2.49 to 2.67 Å (of which 4 F are now 2.91 to 3.54 Å away), and lies 0.9 Å off the site.", "At a charge of 0 the defect can capture a hole from the valence-band top, which frees 8.78 eV. The atoms then move, by 5.0 amu^½ Å in mass-weighted distance, and give 1.90 eV to phonons, so the emission peaks at 6.88 eV. Of that relaxation, 0.61 eV is the correction for the cell's size, mostly for the ions' polarisation beyond it. The motion and its forces are only those within the cell. By the forces that set off that motion, the phonons' mean energy is 45 meV, and so the Huang–Rhys factor is 42. That makes the band 0.69 eV wide at half its height in the cold, and 0.82 eV at 300 K. The two states' parabolas cross 6.2 eV up, which is the classical barrier to capture without light. Any error in HSE06's gap passes into these energies. Stiff modes rule the phonons' mean energy, so the Huang–Rhys factor is a lower bound. The hole is taken from its band's edge, though by this method it first traps itself in this crystal, by 1.99 eV, which would lower the zero-phonon line by as much. In our tests in GaN, this method's emission peaks were 0.15 to 0.9 eV too low.", "F₂ is taken as no richer than at 1000 K and 1 bar, and all else is at 0 K. With the Fermi level less than 6.05 eV above the valence-band top its energy is below zero, so it would form until it had pushed the Fermi level back.", "The level (0/−1) lies inside r²SCAN's own conduction band, and would leave the gap if it moved with that edge to HSE06's. By this method, the last electron at a charge of −1 is bound hardly more deeply, if at all, than one that traps itself in the perfect crystal, which gains 0.47 eV with its self-interaction avoided. So it may belong or pass to the host, and that charge may not be stable. Only the nearest neighbours are listed, so longer bonds may be left out. Where Y has a partly filled d shell, its levels are less sure, since r²SCAN misplaces such a shell. HSE06 often makes so wide a gap too narrow, by a few tenths of an eV or, in the widest, by over 2 eV, so levels may lie further from one edge or both than is given, and one just inside the true gap may be missed. The edges' error also passes into the formation energies of charged states, and of those with a shallow or localised carrier."], "on_the_method": {"known_error": "Twenty donors' levels were 0.15 eV from measured ones on average, but the seven deeper than 0.1 eV were 0.4 off and the worst 1.4; formation energies were 0.5 eV off for Schottky and Frenkel pairs, nearly all in halides, and a like calculation of neutral oxygen vacancies was 0.8 eV off."}}, "run_times": {"this_property": ["Our DFT code, r²SCAN single point (56 atoms, 18 k-points): 13 s on 16 vCPUs (Intel Xeon).", "Our DFT code, HSE06 single point with band energies (56 atoms, 8 k-points, bands at 2 k-points): 1.7 min on 32 vCPUs (AMD EPYC).", "Our DFT code, r²SCAN single point with band energies (56 atoms, 36 k-points, bands at 4 k-points): 33 s on 16 vCPUs (Intel Xeon).", "Our DFT code, r²SCAN DFPT Γ-point phonons, permittivity and Born charges with their ground state (56 atoms, 18 k-points, further k-points of its own for the field's response): 5.7 min on 16 vCPUs (Intel Xeon).", "pydefect, finite-size charge corrections, 13 runs: 2 to 3 s each on 4 vCPUs (AMD EPYC), summing to 27 s.", "Its runs, timed or not, include those on the perfect crystal, and any on an element, but not those behind its hull of competing phases."]}}